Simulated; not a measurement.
{"formula": "Ag2Ga2Se3S", "space_group": "C2", "property": "refractive index and optical absorption", "method": {"name": "r²SCAN by independent particles, moved to HSE06's gap, without excitons, local fields, phonons or spin–orbit coupling", "program": "dft", "known_error": "In our tests on 54 crystals with direct gaps over 1.2 eV, it missed the refractive index measured below the gap by 3% on average, while Abbe numbers were about a quarter too high, and absorption near the edge was often only half the measured."}, "notes": ["The onsets share the error of HSE06's gap. In our tests on 80 compounds of Cu or Ag, HSE06 missed the measured gap by 0.35 eV on average, and was usually too narrow.", "The remaining notes are on the crystal's structure and ground state.", "r²SCAN puts Cu's and Ag's filled d levels too high, so such a compound's gap is typically 0.6 to 1.1 eV too narrow, and can close."], "caution": "Some of these results are doubtful; see the notes after them.", "structure": {"cell": {"a": 12.29, "b": 6.012, "c": 5.885, "beta": 118.44}, "sites": [["Ag", "4c", 0.1138, 0, 0.827], ["Ga", "4c", 0.1246, 0.4961, 0.3762], ["Se", "2a", 0, 0.7206, 0], ["Se", "4c", 0.2428, 0.2357, 0.2697], ["S", "2b", 0, 0.3004, 0.5]], "relaxed_in": "r²SCAN", "starting_structure": "a calculated one from the Materials Project"}, "values": {"refractive_index_at_long_wavelengths": 2.61, "electronic_permittivity": 6.83, "refractive_index_at_589_nm": 2.92, "refractive_index_at_589_nm_by_polarisation": {"nearly perpendicular to the bc plane": 2.82, "at 6° from c": 2.95, "along b": 2.98}, "birefringence_at_long_wavelengths": 0.061, "birefringence_at_589_nm": 0.155, "abbe_number": null, "onset_of_direct_absorption_at_1_per_μm_eV": 1.81, "onset_above_band_gap_eV": 0.16, "onset_of_direct_absorption_at_10_per_μm_eV": 2.95, "direct_absorption_at_589_nm_per_μm": 3.6, "efficiency_of_an_ideal_solar_cell_0.5_μm_thick_by_direct_absorption_percent": 25.3}, "ground_state": {"method": "r²SCAN", "program": "dft", "energy_above_hull_meV_per_atom": 2, "magnetic_order": "none"}, "notes_on_the_results": {"notes": ["Every transition is moved up by 0.58 eV, which makes the least direct gap 1.65 eV, as in HSE06. That is also its band gap.", "The transition across r²SCAN's least direct gap, at Γ, is allowed: its Kane energy 2|p|²/m is 2.5 eV, as a mean over polarisations.", "Some polarisation reaches 1 per μm at 1.67 eV, and at 2.00 eV all of them do, a spread of 0.33 eV.", "Up to 9 eV, the mean ε₂, smoothed, has peaks of 6.0 at 3.5 eV, 6.2 at 4.2 eV, 8.5 at 5.7 eV and 8.4 at 7.1 eV.", "Light of 589 nm lies above the direct gap, so the index there is the real part of a complex one, which we haven't tested and which can change fast with the wavelength. The mean index rises by 0.0684 from 656 to 486 nm, for an Abbe number of 28.0, which doesn't count, since the crystal absorbs at or near those wavelengths.", "Sunlight (AM1.5G) offers 24.2 mA/cm² above the band gap of 1.65 eV, of which a film 500 nm thick on a mirror, with no reflection at its front, absorbs 20.5. With only the radiative loss of a perfect absorber with that gap, a film's efficiency would be 25.3%."]}, "run_times": {"this_property": ["HSE06 single point with band energies (8 atoms, 75 k-points, bands at 1 k-point): 87 s on 16 vCPUs (AMD EPYC).", "r²SCAN single point with independent-particle optics, 2 runs (8 atoms, 96 k-points): 21 s (1 k-point for the optics, 13 empty bands) and 8.8 min (36 empty bands) on 4 vCPUs (AMD EPYC).", "Together these used 60 vCPU-minutes."]}}